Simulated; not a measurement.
{"formula": "MgZn3Se4", "space_group": "P-43m", "property": "pair of antisites", "of": {"defect": "Mg and Zn on each other's sites", "charge": 0}, "method": {"name": "r²SCAN supercell, relaxed in a fixed cell", "program": "dft", "known_error": "It wasn't checked against measurement; in seven tests a larger cell changed it by up to 0.34 eV, and may change it by more where the two atoms aren't neighbours or leave their sites."}, "notes": ["Two nearby atoms of unlike elements, from among Mg and Zn, were exchanged in a supercell of 64 atoms that repeats every 11.5 Å, and all atoms were relaxed in the fixed cell.", "Only the neutral defect was calculated, though in a crystal with a gap a charged one may cost less.", "The remaining notes are on the crystal's structure and ground state.", "The gap in r²SCAN is typically 20 to 30% too narrow, by our tests."], "values": {"energy_to_exchange_two_nearby_atoms_eV": -0.05}, "structure": {"cell": {"a": 5.738}, "sites": [["Mg", "1a", 0, 0, 0], ["Zn", "3c", 0, 0.5, 0.5], ["Se", "4e", 0.2562, 0.2562, 0.2562]], "relaxed_in": "r²SCAN", "starting_structure": "an ordered model of a disordered alloy, made by putting other elements into a structure from the Materials Project or the Crystallography Open Database and relaxing it with the learned potential PET-OMat"}, "ground_state": {"method": "r²SCAN", "program": "dft", "energy_above_hull_meV_per_atom": 14, "magnetic_order": "none"}, "notes_on_the_results": {"notes": ["The pair is Mg–Zn (4.06 Å), whose exchange takes −0.05 eV. Since that is below zero, the crystal is lower with some atoms exchanged than in this order.", "The mean distance to the atoms that were nearest to each site goes from 2.55 to 2.46 Å with Zn on Mg's site (4 Se) and from 2.46 to 2.56 Å with Mg on Zn's site (4 Se).", "The crystal's gap in r²SCAN is 2.13 eV, and the swap leaves no level deep in it, and no free electrons or holes.", "A learned potential (PET-OMat) gave DFT its first guess, and found no other low minimum by pushing the atoms around this pair, leaving aside any in which it goes back."]}, "run_times": {"this_property": ["The learned potential PET-OMat, relaxations of a supercell with an antisite pair (64 atoms, 1 defect position): 26 s on 16 vCPUs (Intel Xeon).", "r²SCAN relaxation in a fixed cell, 2 runs (64 atoms, 4 k-points): 21 s (4 steps) and 23 s (3 steps) on 16 vCPUs (AMD EPYC).", "r²SCAN single point, 3 runs (64 atoms): from 21 s (4 k-points, spin-polarised) to 78 s (3×3×3 k-mesh) on 16 vCPUs (AMD EPYC), summing to 2.1 min.", "r²SCAN single point, 2 runs (8 atoms): 4 s (32 k-points) and 9 s (6×6×6 k-mesh) on 4 vCPUs (AMD EPYC).", "Together these used 54 vCPU-minutes.", "Its runs, timed or not, include those on the perfect crystal."]}}